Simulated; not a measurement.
{"formula": "Cu15Nb2V3Se20", "space_group": "P-42m", "property": "spin–orbit splittings at the band edges", "method": {"name": "r²SCAN with spin–orbit coupling", "program": "dft", "known_error": "In our tests on 11 semiconductors with no atom heavier than tellurium, r²SCAN's split-off energies were typically 5% under the measured ones (in Carrier and Wei, arXiv:cond-mat/0403409), while its gaps are usually too narrow, and its spin splittings have had only one test against measurement (Sakano et al., arXiv:1205.3005)."}, "notes": ["The bands, and so the gap, were made self-consistent with spin–orbit coupling, with no atom moved.", "The remaining notes are on the crystal's structure and ground state.", "r²SCAN puts Cu's and Ag's filled d levels too high, so such a compound's gap is typically 0.6 to 1.1 eV too narrow, and can close."], "values": {"r²SCAN_gap_without_the_coupling_eV": 1.02, "r²SCAN_gap_with_the_coupling_eV": 1.01, "valence_top_at": "A", "conduction_bottom_at": "Γ", "valence_spin_splitting_meV": 0, "valence_spin_splitting_coefficient_α_eV_Å": "under 0.05", "conduction_spin_splitting_meV": 0, "conduction_spin_splitting_coefficient_α_eV_Å": "under 0.05"}, "structure": {"cell": {"a": 5.615, "c": 28.05}, "sites": [["Cu", "1a", 0, 0, 0], ["Cu", "2f", 0.5, 0, 0.5], ["Cu", "2g", 0, 0, 0.2023], ["Cu", "2g", 0, 0, 0.4008], ["Cu", "4m", 0, 0.5, 0.1012], ["Cu", "4m", 0, 0.5, 0.3016], ["Nb", "2g", 0, 0, 0.1013], ["V", "1c", 0, 0, 0.5], ["V", "2g", 0, 0, 0.3016], ["Se", "4n", 0.2416, 0.2416, 0.2535], ["Se", "4n", 0.2419, 0.2419, 0.4519], ["Se", "4n", 0.2419, 0.2419, 0.6503], ["Se", "4n", 0.2508, 0.2508, 0.0505], ["Se", "4n", 0.2513, 0.2513, 0.8482]], "relaxed_in": "r²SCAN", "starting_structure": "a guess, made by putting other elements into another crystal's structure, and relaxing or resizing it with learned potentials"}, "ground_state": {"method": "r²SCAN", "program": "dft", "energy_above_hull_meV_per_atom": 0, "magnetic_order": "none"}, "notes_on_the_results": {"notes": ["Without the coupling, the valence edge at A has three levels within 30 meV. With it, the second pair of levels there lies 22 meV lower than the first, and the third 68 meV lower. The closest fit to one threefold level has a split-off energy of 53 meV. That doesn't count as a value, since without the coupling another level lies only 29 meV beyond them, and may be among those pairs.", "Without the coupling, the conduction edge isn't a threefold level that lies clear of the other bands, so it gets no split-off energy.", "Spins at the valence edge: the band's two branches lie within 1 meV of each other. Near A they have no splitting that is linear in k, or one with a coefficient under 0.05 eV Å. The fit gives about 0.048, which is too small to be resolved here.", "Spins at the conduction edge: the band's two branches lie within 1 meV of each other. Near Γ they have no splitting that is linear in k, or one with a coefficient under 0.05 eV Å. The fit gives about 0.021, which is too small to be resolved here."]}, "run_times": {"this_property": ["r²SCAN+SOC single point with band energies (40 atoms, 16 k-points, with a search for the band edges over many further k-points): 10 min on 16 vCPUs (Intel Xeon)."]}}